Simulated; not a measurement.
{"material": "amorphous Si₃₉La₃₁Zr₃₀ oxide", "nominal_atomic_percent": {"La": 10.9, "O": 64.85, "Si": 13.71, "Zr": 10.54}, "how_its_cells_were_made": "The learned potential PET-MAD-S 1.6 cooled 6 melts of about 100 atoms (starting temperature 3800 to 4400 K) at 84 to 97 K/ps, with its pressure corrected to DFT's, to 45% of their starting temperature, and then to 300 K in a few ps. VASP, in r²SCAN+rVV10 without spin, then relaxed each glass's atoms and volume at 0 K. Springs kept the hot anions from pairing. So fast a quench leaves more disorder than a real glass has, and the composition may really crystallise or unmix.", "cell": "Number 6 of 6. One cell's values scatter about the glass's.", "atoms_in_the_cell": {"La": 12, "O": 66, "Si": 14, "Zr": 10}, "structure": {"method": "A learned potential's quench, last relaxed in r²SCAN+rVV10 by our DFT code.", "cubic_cell_side_angstrom": 11.42, "positions_angstrom": {"La": [[0.63, 2.42, 6.08], [2.21, 10.81, 3.8], [3.24, 9.77, 7.67], [4.99, 1.29, 5.99], [6.66, 11.31, 2.44], [2.71, 9.46, 0.02], [2.8, 6.76, 2.63], [9.31, 5.32, 3.22], [6.69, 9.2, 9.09], [4.63, 6.22, 7.02], [3.85, 4.23, 11.13], [9.99, 9.45, 1.95]], "O": [[1.4, 1.22, 7.91], [8.21, 7.06, 10.35], [2.22, 4.74, 6.06], [2.56, 11.23, 9.76], [5.39, 8.85, 6.91], [6.58, 4.82, 10.56], [4.3, 0.71, 2.91], [0.5, 0.94, 4.3], [9.39, 0.41, 10.65], [0.32, 5.62, 2.17], [7.85, 8.5, 6.43], [0.28, 9.39, 3.8], [10.05, 1.93, 7.84], [9.52, 9.29, 10.7], [1.27, 3.63, 1.05], [9.52, 1.99, 5.26], [7.2, 1.98, 7.34], [8.12, 4.97, 8.55], [4.75, 9.75, 9.74], [6.95, 10.96, 6.3], [10.03, 7.87, 8.62], [8.91, 10.44, 8.45], [9.95, 10.7, 6.05], [6.8, 0.19, 10.01], [6.15, 3.3, 2.24], [10.94, 4.58, 6.84], [3.23, 2.61, 5.16], [7.32, 6.85, 3.88], [11.0, 7.83, 5.98], [0.76, 1.36, 10.64], [1.97, 6.03, 11.12], [2.25, 4.28, 3.41], [2.14, 0.5, 1.44], [3.44, 10.89, 5.66], [0.99, 6.2, 8.63], [4.6, 0.34, 8.03], [2.64, 8.93, 2.22], [2.47, 8.16, 9.58], [8.59, 2.87, 2.73], [1.16, 6.85, 4.43], [11.02, 1.34, 1.58], [7.48, 1.47, 0.76], [3.56, 5.7, 9.13], [10.71, 7.02, 11.22], [4.32, 5.22, 4.53], [4.55, 11.04, 0.6], [11.1, 4.08, 9.81], [6.28, 9.33, 4.35], [11.17, 3.48, 3.51], [9.64, 4.36, 0.76], [11.41, 10.73, 9.17], [7.5, 5.42, 1.7], [8.12, 2.66, 10.06], [7.14, 4.29, 4.36], [3.93, 1.99, 0.33], [9.03, 11.26, 2.91], [0.35, 10.43, 0.55], [5.31, 4.07, 7.19], [6.76, 1.52, 4.21], [2.63, 7.47, 6.8], [6.23, 6.83, 8.78], [5.1, 2.56, 9.64], [10.08, 7.53, 3.46], [5.22, 7.48, 2.73], [4.35, 5.31, 1.59], [7.44, 9.01, 2.11]], "Si": [[9.89, 10.6, 9.74], [7.14, 2.91, 3.51], [0.66, 0.61, 0.67], [7.28, 5.95, 9.6], [2.25, 6.57, 9.57], [0.88, 4.12, 2.55], [6.63, 8.15, 3.21], [3.1, 4.16, 4.81], [6.58, 9.43, 5.95], [1.15, 0.53, 9.31], [3.76, 0.83, 1.4], [7.94, 1.15, 10.66], [11.38, 7.92, 4.35], [9.72, 7.71, 10.18]], "Zr": [[8.76, 0.84, 6.65], [1.02, 6.28, 6.64], [7.8, 3.67, 0.7], [9.66, 9.03, 6.95], [5.89, 5.42, 2.96], [10.18, 1.47, 3.39], [6.5, 3.36, 8.53], [9.9, 3.83, 8.36], [4.68, 0.57, 9.98], [0.03, 5.07, 0.06]]}}, "density": {"method": "The volume that VASP's r²SCAN+rVV10 gave after the learned potential's quench.", "known_error": "It was 4% from the measured density (root mean square) in 45 oxide glasses and dense films.", "g_per_cm3": 4.49}, "thermal_conductivity": {"method": "Calculated by the harmonic theory of Allen and Feldman, in r²SCAN+rVV10 without spin, by our plane-wave PAW DFT code. That relaxed the cell's atoms again at its volume, to 0.003 eV/Å, and found its force constants by perturbation theory, at 500 eV and Γ. They were interpolated to 4×4×4 wavevectors, with the long-ranged forces of the Born charges. A mode's diffusivity sums its couplings to the others by the heat flux, and we gave that sum's delta function a Gaussian's standard deviation of 1.1 meV, which is four spacings of the lower half of the modes. The modes have Bose–Einstein statistics, and the structure is frozen at every temperature. Anharmonicity, the long free paths of sound waves, any electrons' heat and a film's interfaces are left out.", "known_error": "It usually reads low, and it failed its check on films. For about 55 bulk oxide glasses at room temperature, it gave a median 0.8 of the measured value, and 0.65 to 1.1 for eight in ten. About a quarter of those were measured as diffusivities, which we multiplied by our own heat capacities. For 19 oxide and nitride films the median was 0.8 too, but that range was 0.5 to 1.6, and it predicted the changes between one laboratory's films no better than assuming none. In–Zn and In–Ga–Zn oxides read 0.45 to 0.75, and no oxide of Hf or Zr could be checked. Other temperatures are nearly unchecked, and the cold values can be much lower still, as Si₃N₄'s was at 100 K.", "at_300_k_w_per_m_k": 0.643, "along_x_y_and_z_at_300_k_w_per_m_k": [0.643, 0.658, 0.629], "by_temperature_w_per_m_k": {"100 K": 0.351, "150 K": 0.466, "200 K": 0.546, "250 K": 0.602, "300 K": 0.643, "400 K": 0.696, "500 K": 0.726, "600 K": 0.745}}, "dielectric_response": {"method": "Perturbation theory in r²SCAN+rVV10 by our DFT code, on a shifted 2×2×2 mesh, with the ions' part from the harmonic modes at Γ. One soft mode can dominate that part in a cell.", "known_error": "These weren't themselves checked against measurements. In 356 oxide cells both constants were a median 2% above those of a method in VASP, whose static constant erred by about 25% against measured oxides. That one was 1.6 to 1.8 times too high for five of nine films with much La or Zr, and only 0.4 to 0.6 of the four highest measured constants, those of Nb₂O₅, SrTa₂O₆, LaLuO₃ and a bismuth borate.", "electronic_dielectric_constant": 3.41, "static_dielectric_constant": 14.1, "mean_born_charges_e": {"La": 4.07, "O": -2.15, "Si": 3.22, "Zr": 4.76}}, "run_times": ["r²SCAN+rVV10 relaxation, perturbation theory with a field and Allen–Feldman sums in our DFT code (102 atoms): 640 s on 16 vCPUs (AMD EPYC)."]}